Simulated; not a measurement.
{"formula": "NbMo2", "space_group": "Fmmm", "property": "orbital make-up of the electronic states", "method": {"name": "r²SCAN, with Löwdin's projections of the states", "program": "our DFT code", "known_error": "In our tests on 61 crystals, our DFT code and VASP agreed within 0.05 eV on a centre and 1 point on a share nine times in ten, but another choice of orbitals often changes a share by 10 to 60% of itself, and typically moves a centre by 0.1 eV, or by 0.3 for an early metal's d and 0.7 for a metal's p."}, "notes": ["Our DFT code projects the states on free atoms' orbitals, made orthogonal by Löwdin's method, and our own script averages over energy, so counts and shares are approximate.", "A shell's centre is the mean energy of the middle 80% of its filled states, over all its element's atoms, and its marks are the means around their 10% and 90% points. Its count includes its share of the bonds, so a formally empty shell has one too.", "Energies are from the Fermi level, and states are counted down to −17 eV. A shell may have gaps between its marks, so its centre is a mean and needn't be a level. Weight in a distant band can pull a mark far out, and the centre too.", "Densities of states are of both spins, and are converged to about 5%, except beside narrow peaks and in dips. Those at the Fermi level are averaged over about 0.1 eV, so beside a steep edge they take in its tail.", "The rest of the states lies in shells that aren't named, such as most elements' outer s, or in no orbital, as between the atoms. Most metals' empty p shells aren't projected on, so their neighbours' counts and shares take in part of that weight."], "caution": "The crystal's structure or ground state is in some doubt; see the notes after the results.", "values": {"filled_shells": {"Nb 4d": {"electrons_per_atom": 4.2, "centre_eV": -2.12, "lower_mark_eV": -4.0, "upper_mark_eV": -0.6}, "Mo 4d": {"electrons_per_atom": 5.2, "centre_eV": -2.53, "lower_mark_eV": -4.2, "upper_mark_eV": -0.8}}, "states_at_the_fermi_level_per_eV_per_atom": 0.52, "mean_states_per_eV_per_atom_in_ranges_from_the_fermi_level": {"−1.5 to 0 eV": 1.06, "−0.3 to 0 eV": 0.53, "0 to 0.3 eV": 0.5, "0 to 1.5 eV": 0.7}, "shares_at_the_fermi_level_percent": {"Mo 4d": 55, "Nb 4d": 28, "the rest": 18}, "states_at_the_fermi_level_per_eV_per_atom_of_its_element": {"Nb 4d": 0.43, "Mo 4d": 0.43}}, "structure": {"cell": {"a": 3.193, "b": 4.545, "c": 13.504}, "sites": [["Nb", "4a", 0, 0, 0], ["Mo", "8i", 0, 0, 0.3301]], "relaxed_in": "r²SCAN", "starting_structure": "a calculated one, made by putting other elements into a structure from the Materials Project or the Crystallography Open Database and relaxing it with the learned potential PET-OMat"}, "ground_state": {"method": "r²SCAN", "program": "our DFT code", "energy_above_hull_meV_per_atom": 45, "magnetic_order": "none"}, "notes_on_the_results": {"notes": ["Within 1.5 eV of the Fermi level the density of states, per eV and atom and averaged over about 0.1 eV, is highest (1.57) at −1.20 eV. Within 1.5 eV of the Fermi level it is lowest (0.49) at +0.30 eV.", "The remaining notes are on the crystal's structure and ground state.", "The crystal lies 45 meV per atom above another structure of this formula, one from OQMD in space group I4/mmm."]}, "run_times": {"this_property": ["Our DFT code, r²SCAN single point with density of states (3 atoms, 14×14×14 k-mesh, 25×25×25 k-mesh for the density of states): 20 s on 16 vCPUs (AMD EPYC)."]}}